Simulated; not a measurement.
{"material": "an amorphous solid of 6.6% La₂O₃, 3.5% Nb₂O₅, 19.4% B₂O₃, 8.1% SiO₂, 62.4% MgO by moles", "nominal_atomic_percent": {"B": 12.8, "La": 4.37, "Mg": 20.53, "Nb": 2.29, "O": 57.34, "Si": 2.67}, "how_its_cells_were_made": "The learned potential PET-MAD-S 1.6 cooled 6 melts of about 102 atoms (starting temperature 2700 to 3300 K) at 74 to 91 K/ps, with its pressure corrected to DFT's, to 45% of their starting temperature, and then to 300 K in a few ps. VASP, in r²SCAN+rVV10 without spin, then relaxed each glass's atoms and volume at 0 K. Springs kept the hot anions from pairing. So fast a quench leaves more disorder than a real glass has, and the composition may really crystallise or unmix.", "cell": "Number 3 of 6. One cell's values scatter about the glass's.", "atoms_in_the_cell": {"B": 13, "La": 5, "Mg": 21, "Nb": 2, "O": 59, "Si": 3}, "structure": {"method": "A learned potential's quench, last relaxed in r²SCAN+rVV10 by our DFT code.", "cubic_cell_side_angstrom": 10.536, "positions_angstrom": {"B": [[4.87, 6.25, 0.97], [0.05, 3.67, 3.44], [1.09, 7.38, 5.21], [4.19, 5.94, 4.71], [0.68, 2.8, 7.18], [1.26, 9.15, 0.7], [2.8, 3.31, 5.98], [4.71, 2.66, 1.07], [9.15, 7.42, 9.65], [9.66, 9.81, 9.46], [9.31, 5.84, 3.17], [4.78, 0.35, 5.09], [3.01, 4.97, 0.14]], "La": [[10.43, 4.9, 0.08], [6.84, 4.85, 9.88], [9.14, 4.91, 6.68], [1.87, 1.4, 0.84], [5.91, 0.01, 9.96]], "Mg": [[2.64, 7.13, 2.32], [5.03, 8.4, 4.58], [0.44, 8.06, 7.52], [3.85, 3.23, 8.68], [6.66, 5.63, 3.44], [9.41, 2.26, 9.21], [5.09, 3.12, 4.12], [10.4, 8.19, 2.39], [9.0, 10.47, 1.37], [5.48, 5.35, 6.81], [7.07, 9.89, 3.12], [8.22, 2.36, 4.47], [1.45, 1.78, 4.42], [3.3, 8.5, 6.96], [9.04, 0.33, 7.1], [2.72, 4.14, 2.88], [2.0, 9.52, 4.34], [3.18, 8.11, 9.77], [7.41, 7.65, 1.48], [7.81, 7.64, 5.2], [2.03, 5.56, 7.65]], "Nb": [[6.25, 2.15, 7.2], [6.24, 7.99, 7.78]], "O": [[3.37, 5.85, 3.64], [8.36, 3.76, 1.03], [3.9, 2.47, 10.52], [8.17, 6.75, 10.3], [5.32, 1.55, 5.45], [6.88, 3.52, 3.25], [3.9, 10.04, 5.62], [9.11, 6.75, 2.19], [1.8, 2.38, 6.39], [6.11, 6.11, 1.53], [2.59, 4.71, 9.43], [0.66, 6.34, 5.98], [8.52, 5.81, 4.29], [6.28, 8.83, 6.09], [5.26, 10.53, 3.73], [0.69, 4.09, 7.59], [3.54, 8.73, 3.19], [1.07, 2.96, 2.84], [4.41, 5.06, 0.39], [6.11, 2.49, 0.84], [9.52, 8.66, 10.26], [5.74, 3.79, 8.05], [1.31, 7.81, 1.02], [1.65, 8.47, 5.9], [2.04, 9.72, 10.28], [10.0, 3.2, 4.56], [6.64, 7.83, 3.57], [2.19, 5.13, 1.22], [8.4, 0.54, 5.19], [9.03, 9.46, 3.19], [10.14, 9.71, 8.21], [4.63, 8.94, 8.48], [0.42, 2.76, 10.37], [8.73, 4.09, 8.89], [7.35, 3.24, 6.02], [1.04, 7.59, 3.83], [7.15, 9.59, 1.2], [7.54, 1.24, 8.15], [2.69, 0.6, 3.23], [10.31, 4.91, 2.87], [8.08, 1.43, 2.44], [4.3, 0.01, 1.2], [9.28, 0.46, 10.05], [5.27, 5.04, 4.79], [4.76, 1.46, 8.11], [5.45, 6.41, 8.54], [0.49, 9.96, 1.54], [4.23, 2.95, 2.3], [0.43, 0.13, 4.61], [9.89, 6.83, 8.67], [7.33, 8.98, 8.81], [10.18, 1.96, 7.38], [4.12, 7.35, 0.85], [9.37, 8.76, 5.72], [2.24, 7.41, 8.24], [4.18, 6.92, 5.69], [3.38, 4.17, 6.86], [3.1, 3.18, 4.67], [7.27, 6.46, 6.75]], "Si": [[9.51, 9.98, 4.66], [7.42, 2.8, 1.88], [3.93, 10.24, 2.69]]}}, "density": {"method": "The volume that VASP's r²SCAN+rVV10 gave after the learned potential's quench.", "known_error": "It was 4% from the measured density (root mean square) in 45 oxide glasses and dense films.", "g_per_cm3": 3.63}, "thermal_conductivity": {"method": "Calculated by the harmonic theory of Allen and Feldman, in r²SCAN+rVV10 without spin, by our plane-wave PAW DFT code. That relaxed the cell's atoms again at its volume, to 0.003 eV/Å, and found its force constants by perturbation theory, at 500 eV and Γ. They were interpolated to 4×4×4 wavevectors, with the long-ranged forces of the Born charges. A mode's diffusivity sums its couplings to the others by the heat flux, and we gave that sum's delta function a Gaussian's standard deviation of 1.3 meV, which is four spacings of the lower half of the modes. The modes have Bose–Einstein statistics, and the structure is frozen at every temperature. Anharmonicity, the long free paths of sound waves, any electrons' heat and a film's interfaces are left out.", "known_error": "It usually reads low, and it failed its check on films. For about 55 bulk oxide glasses at room temperature, it gave a median 0.8 of the measured value, and 0.65 to 1.1 for eight in ten. About a quarter of those were measured as diffusivities, which we multiplied by our own heat capacities. For 19 oxide and nitride films the median was 0.8 too, but that range was 0.5 to 1.6, and it predicted the changes between one laboratory's films no better than assuming none. In–Zn and In–Ga–Zn oxides read 0.45 to 0.75, and no oxide of Hf or Zr could be checked. Other temperatures are nearly unchecked, and the cold values can be much lower still, as Si₃N₄'s was at 100 K.", "at_300_k_w_per_m_k": 0.907, "along_x_y_and_z_at_300_k_w_per_m_k": [0.887, 0.877, 0.957], "by_temperature_w_per_m_k": {"100 K": 0.451, "150 K": 0.642, "200 K": 0.767, "250 K": 0.85, "300 K": 0.907, "400 K": 0.977, "500 K": 1.02, "600 K": 1.04}}, "dielectric_response": {"method": "Perturbation theory in r²SCAN+rVV10 by our DFT code, on a shifted 2×2×2 mesh, with the ions' part from the harmonic modes at Γ. One soft mode can dominate that part in a cell.", "known_error": "These weren't themselves checked against measurements. In 356 oxide cells both constants were a median 2% above those of a method in VASP, whose static constant erred by about 25% against measured oxides. That one was 1.6 to 1.8 times too high for five of nine films with much La or Zr, and only 0.4 to 0.6 of the four highest measured constants, those of Nb₂O₅, SrTa₂O₆, LaLuO₃ and a bismuth borate.", "electronic_dielectric_constant": 3.03, "static_dielectric_constant": 11.8, "mean_born_charges_e": {"B": 2.12, "La": 4.01, "Mg": 2.07, "Nb": 4.55, "O": -1.85, "Si": 3.0}}, "run_times": ["r²SCAN+rVV10 relaxation, perturbation theory with a field and Allen–Feldman sums in our DFT code (103 atoms): 492 s on 16 vCPUs (AMD EPYC)."]}